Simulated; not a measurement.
{"formula": "Ti2Cr4Si3C3", "space_group": "C2/c", "property": "magnetic ground state among collinear orders", "method": {"name": "r²SCAN", "program": "dft", "known_error": "On metals of V to Ni other than oxides and halides in our tests, it told rightly whether a magnet has a net moment or is an antiferromagnet in 82 of 96, made strong magnets' net moments 14% too large on average, and gave moments to 13 of 22 that have no magnetic order. Its competing phases and elements may have used any of our builds. Put on one zero, their energies agreed within 0.13 meV per atom in nine of ten, but about one magnetic run in fifty ended in another state."}, "notes": ["The moments are spins alone, and a site's is that within a sphere whose radius is about 0.4 of its atom's shortest bond.", "A label such as Cr1 counts that element's sites, in the structure's order.", "r²SCAN puts the magnetic metals Cr, Fe and Co too low in energy beside many of their compounds, so one that has been made can seem unstable, most of all where that element is among its competing phases.", "Plain r²SCAN's moments in the antiferromagnetic metals that we tested were about right where the measured ones are large, but 1 to 2 μB too high where those are about 2 μB or less. Plain r²SCAN also gives moments, small or large, to many metals that have no magnetic order."], "caution": "Some of these results are doubtful; see the notes after them.", "structure": {"cell": {"a": 8.731, "b": 5.042, "c": 12.539, "beta": 103.56}, "sites": [["Ti", "8f", 0.0462, 0.0822, 0.8925], ["Cr", "8f", 0.1114, 0.413, 0.0843], ["Cr", "8f", 0.2236, 0.4176, 0.4156], ["Si", "4e", 0, 0.4918, 0.25], ["Si", "8f", 0.2108, 0.1259, 0.2496], ["C", "4c", 0.25, 0.25, 0], ["C", "8f", 0.0832, 0.2495, 0.5]], "relaxed_in": "r²SCAN", "starting_structure": "a calculated one from the Open Quantum Materials Database"}, "values": {"magnetic_order": "antiferromagnetic", "kind_of_order_is_decided_in_this_method": true, "net_moment_μB_per_formula_unit": 0.0, "site_moments_μB": {"Ti": [0.04, -0.04], "Cr1": [1.16, -1.16], "Cr2": [1.15, -1.15]}, "list_of_orders": [{"order": "the ground state's order (spins opposed in all of the Cr2–Cr2 pairs at 2.66 Å, all of the Cr1–Cr1 pairs at 2.66 Å, all of the Cr1–Cr2 pairs at 2.67 Å and all at 4.04 Å)", "energy_meV_per_magnetic_atom": -66}, {"order": "spins opposed in none of the Cr2–Cr2 pairs at 2.66 Å, none of the Cr1–Cr1 pairs at 2.66 Å, none of the Cr1–Cr2 pairs at 2.67 Å and all at 4.04 Å (0.9 μB on Cr)", "energy_meV_per_magnetic_atom": -13.1}, {"order": "spins opposed in all of the Cr2–Cr2 pairs at 2.66 Å, none of the Cr1–Cr1 pairs at 2.66 Å, all of the Cr1–Cr2 pairs at 2.67 Å and none at 4.04 Å (0.4 to 0.9 μB on Cr)", "energy_meV_per_magnetic_atom": -0.2}, {"order": "parallel spins (0.7 μB on Cr)", "energy_meV_per_magnetic_atom": 0}]}, "ground_state": {"method": "r²SCAN", "program": "dft", "energy_above_hull_meV_per_atom": 86}, "notes_on_the_results": {"notes": ["By their coarse meshes of k-points, the list's energies can be several meV off.", "Spins are opposed in all of the Cr2–Cr2 pairs at 2.66 Å and in all of the Cr1–Cr1 pairs at 2.66 Å. The spins form alternating (001) layers, 2.1 to 4.0 Å apart.", "This is the lowest state found from 66 collinear starts. The list's distances and energies, per Cr, are from rougher runs with fewer k-points, on one structure close to the final one. With the two compared states relaxed and with the full k-points, this state lies 51 meV per Cr below parallel spins. The list leaves out further states, from +11.0 up."]}}